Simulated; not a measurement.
{"formula": "C4H12Cu2F4N2O4", "space_group": "C2/c", "property": "electric field gradients and quadrupole couplings", "method": {"name": "r²SCAN+rVV10", "program": "dft", "known_error": "In our tests on 74 crystals, none a known magnet or with a U, 83 quadrupole couplings lay typically 10% from the measured ones, but small ones can be far off, and in four salts with nearly degenerate d orbitals Fe's Mössbauer splittings were mostly 1.6 to 3 times too large."}, "notes": ["The gradients are for atoms at rest. Vzz is the tensor's principal value of largest size. A coupling is the size of eQVzz/h, for the isotope's tabulated quadrupole moment Q (Stone, IAEA, INDC(NDS)-0833, 2021). A site's number counts its element's sites in the structure's order.", "The gradients are those of the magnetic state, whose order, uneven filling of the orbitals or slight distortion can give a site a gradient or an asymmetry that the structure's symmetry forbids. Where it makes a site's atoms differ, the largest is given. An NQR line leaves out the hyperfine field of that order, which would split it.", "Our tests had no ²H, and no ¹⁴N in a molecule. Where water or a CH₃, NH₃ or NH₄ group turns, a measured coupling is an average, and can be far smaller.", "The remaining notes are on the crystal's structure and ground state.", "r²SCAN binds monovalent Cu in oxides too weakly against divalent Cu and the metal, by about 0.1 eV for each Cu atom in our test against measurement. So it makes Cu₂O unstable against CuO and Cu, though the real one is stable.", "Without a U, the gap in r²SCAN+rVV10 of a compound with moments on an open d shell can be several times too narrow.", "r²SCAN+rVV10 can choose the wrong magnetic order, or give one to a crystal that really has none."], "values": {"sites": {"N": {"Vzz_1e21_V_per_m2": -9.56, "asymmetry": 0.49, "isotope": "14N", "quadrupole_coupling_size_MHz": 4.73, "highest_NQR_line_MHz": 4.12}, "H1": {"Vzz_1e21_V_per_m2": 3.02, "asymmetry": 0.11, "isotope": "2H", "quadrupole_coupling_size_MHz": 0.208, "highest_NQR_line_MHz": 0.162}, "H2": {"Vzz_1e21_V_per_m2": 2.88, "asymmetry": 0.12, "isotope": "2H", "quadrupole_coupling_size_MHz": 0.199, "highest_NQR_line_MHz": 0.156}, "H3": {"Vzz_1e21_V_per_m2": 2.96, "asymmetry": 0.12, "isotope": "2H", "quadrupole_coupling_size_MHz": 0.204, "highest_NQR_line_MHz": 0.159}, "H4": {"Vzz_1e21_V_per_m2": 2.93, "asymmetry": 0.12, "isotope": "2H", "quadrupole_coupling_size_MHz": 0.203, "highest_NQR_line_MHz": 0.158}, "H5": {"Vzz_1e21_V_per_m2": 2.71, "asymmetry": 0.08, "isotope": "2H", "quadrupole_coupling_size_MHz": 0.187, "highest_NQR_line_MHz": 0.144}, "H6": {"Vzz_1e21_V_per_m2": 2.8, "asymmetry": 0.07, "isotope": "2H", "quadrupole_coupling_size_MHz": 0.193, "highest_NQR_line_MHz": 0.148}, "Cu": {"Vzz_1e21_V_per_m2": -19.9, "asymmetry": 0.09, "Vzz_axis": "at 88° to its shortest bond (to F)", "isotope": "63Cu", "quadrupole_coupling_size_MHz": 106, "highest_NQR_line_MHz": 52.9}, "C1": {"Vzz_1e21_V_per_m2": 3.3, "asymmetry": 0.72}, "C2": {"Vzz_1e21_V_per_m2": 3.15, "asymmetry": 0.64}, "O1": {"Vzz_1e21_V_per_m2": -10.6, "asymmetry": 0.76, "isotope": "17O", "quadrupole_coupling_size_MHz": 6.54, "highest_NQR_line_MHz": 1.8}, "O2": {"Vzz_1e21_V_per_m2": -10.7, "asymmetry": 0.73, "isotope": "17O", "quadrupole_coupling_size_MHz": 6.63, "highest_NQR_line_MHz": 1.83}, "F1": {"Vzz_1e21_V_per_m2": 8.78, "asymmetry": 0.61}, "F2": {"Vzz_1e21_V_per_m2": 8.72, "asymmetry": 0.62}}}, "structure": {"cell": {"a": 20.537, "b": 7.503, "c": 6.484, "beta": 95.35}, "sites": [["N", "8f", 0.1848, 0.248, 0.42], ["H", "8f", 0.0408, 0.148, 0.5637], ["H", "8f", 0.0446, 0.3584, 0.5661], ["H", "8f", 0.1046, 0.1457, 0.8899], ["H", "8f", 0.1083, 0.3542, 0.8919], ["H", "8f", 0.1725, 0.0439, 0.6273], ["H", "8f", 0.2089, 0.4522, 0.228], ["Cu", "8f", 0.0804, 0.2506, 0.2339], ["C", "8f", 0.2073, 0.1359, 0.5702], ["C", "8f", 0.2275, 0.3617, 0.3501], ["O", "8f", 0.03, 0.255, 0.4777], ["O", "8f", 0.1223, 0.2475, 0.975], ["F", "8f", 0.0738, 0.0032, 0.7276], ["F", "8f", 0.0804, 0.4956, 0.7254]], "relaxed_in": "r²SCAN+rVV10", "starting_structure": "a measured one, of the deuterated compound, from the Crystallography Open Database"}, "ground_state": {"method": "r²SCAN+rVV10", "program": "dft", "energy_above_hull_meV_per_atom": 156, "magnetic_order": "antiferromagnetic"}, "notes_on_the_results": {"notes": ["Among the atoms of Cu, Vzz lies along 2 different directions.", "By Löwdin's projections, Cu's d orbitals hold 9.22 electrons, and dxy + dx²−y² − (dxz + dyz)/2 − dz² is −0.70, with z along the axis of Vzz. These counts move charge from anions to cations, so they compare only between sites with like neighbours, and to about 0.03 electron. A positive imbalance makes Vzz more positive, but uneven p orbitals, which aren't counted, often outweigh it.", "The remaining notes are on the crystal's structure and ground state.", "Its volume ends 8% smaller than in the measured structure from which it began. The calculation leaves out thermal and zero-point expansion."]}, "run_times": {"this_property": ["r²SCAN+rVV10 single point with electric field gradients (56 atoms, 75 k-points, spin-polarised): 89 s on 16 vCPUs (AMD EPYC).", "r²SCAN+rVV10 single point (56 atoms, 75 k-points, spin-polarised): 98 s on 16 vCPUs (AMD EPYC).", "Together these used 50 vCPU-minutes."]}}